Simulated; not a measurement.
{"series": "CoCl2* + H* → CoCl* + HCl*, on the clean faces of conductors", "what_changes": "the face", "about": "These values are gathered from the members' own records, and the series may have further members that aren't given here. A pair of members is compared in the methods that have both. The methods disagree on it if two put it in opposite orders, each by more than any stated margin, and it's otherwise too close to tell if one is within that margin. Signs are counted likewise. A percentage is null where the mean size is within the margin. Agreement between methods doesn't show that they're right.", "quantities": [{"quantity": "the reaction's energy, in eV", "methods_and_checks": ["Plane-wave PAW DFT. rev-vdW-DF2 made the structures and vibrations, from starts that learned potentials proposed, and r²SCAN+rVV10, optB88-vdW and RPBE are single points on those structures. optB88-vdW is close kin to rev-vdW-DF2, so their agreement shows little, and RPBE has no dispersion, so it binds large fragments too weakly. A star marks what is adsorbed. Each fragment is alone in its cell on a clean face, where a film that grows is crowded and rough. Energies are electronic, with no zero-point energy unless they say so. Against 9 binding energies of H, O and small molecules on Ru, Rh and Ir, derived from measurements, the mean absolute error was 0.33 eV (29% of the mean size) in rev-vdW-DF2, 0.49 (43%) in r²SCAN+rVV10, 0.33 (29%) in optB88-vdW and 0.29 (25%) in RPBE. In rev-vdW-DF2, all of them were too strong. RPBE's error is mostly that of NH₃ and two alkanes, which it binds too weakly or not at all. In rev-vdW-DF2, 7 differences between them of over 0.2 eV (0.61 on average) were 25% off, and 100% had the right sign. So rev-vdW-DF2 missed our pass mark (0.2 eV and 25%, with differences under 50% off and 85% right in sign). Trends between faces are barely tested. No measured case had a halogen, a precursor or a large ligand, or was on Mo or a compound. In all 26 whole reactions that were checked against tabulated enthalpies (of metal halides, carbonyls and RuO₄), all four methods put the way from the gaseous precursor to the film too far uphill, by a mean 1.6 to 1.9 eV a molecule (47% to 57% of the mean size). Their spread doesn't show this error, and how it's shared among the steps is unknown."], "members": [{"member": "Co(0001)", "rev-vdW-DF2": 1.87, "r²SCAN+rVV10": 1.92, "optB88-vdW": 1.82, "RPBE": 1.38}, {"member": "CoAl(110)", "note": "CoCl2* has a moment, but r²SCAN+rVV10 would make the whole slab a magnet. So that method ran without spin, and its energy includes rev-vdW-DF2's change with spin, of -0.02 eV. CoCl* has a moment, but r²SCAN+rVV10 would make the whole slab a magnet. So that method ran without spin, and its energy includes rev-vdW-DF2's change with spin, of -0.49 eV. CoCl* had the program's warning on its electronic state: lower energy magnetic state.", "rev-vdW-DF2": 1.48, "optB88-vdW": 1.4, "RPBE": 0.82}, {"member": "CoSi(100)", "note": "CoCl* has a moment, but r²SCAN+rVV10 would make the whole slab a magnet. So that method ran without spin, and its energy includes rev-vdW-DF2's change with spin, of -0.07 eV.", "rev-vdW-DF2": 1.4, "r²SCAN+rVV10": 1.58, "optB88-vdW": 1.39, "RPBE": 1.17}, {"member": "CoSi₂(110)", "rev-vdW-DF2": 0.23, "r²SCAN+rVV10": 0.31, "optB88-vdW": 0.37, "RPBE": 0.16}, {"member": "CoSi₂(111)", "rev-vdW-DF2": 1.02, "r²SCAN+rVV10": 1.31, "optB88-vdW": 0.97, "RPBE": 0.76}]}, {"quantity": "the barrier, as the rise from the reactants to the highest of them, the top and the products, in eV", "methods_and_checks": ["Plane-wave PAW DFT. rev-vdW-DF2 made the structures and vibrations, from starts that learned potentials proposed, and r²SCAN+rVV10, optB88-vdW and RPBE are single points on those structures. optB88-vdW is close kin to rev-vdW-DF2, so their agreement shows little, and RPBE has no dispersion, so it binds large fragments too weakly. A star marks what is adsorbed. Each fragment is alone in its cell on a clean face, where a film that grows is crowded and rough. Energies are electronic, with no zero-point energy unless they say so. Against 15 barriers of small molecules on Ru, Rh, Ir and NiAl, derived from measurements (three are those of functionals that match molecular beams, one of them RPBE), the mean absolute error was 0.41 eV (46% of the mean size) in rev-vdW-DF2, 0.50 (55%) in r²SCAN+rVV10, 0.35 (39%) in optB88-vdW and 0.16 (18%) in RPBE. On average rev-vdW-DF2 put the 7 from the gas 0.56 eV (77%) too low, the 5 splittings on the surface 0.29 eV (31%) too low and the 3 recombinations 0.28 eV (22%) too high. In rev-vdW-DF2, 29 differences between them of over 0.2 eV (0.87 on average) were 58% off, and 86% had the right sign. So rev-vdW-DF2 missed our pass mark (0.2 eV and 25%, with differences under 50% off and 85% right in sign). RPBE met it. Trends between faces are barely tested. No measured case had a halogen, a precursor or a large ligand, or was on Mo or a silicide. In all 26 whole reactions that were checked against tabulated enthalpies (of metal halides, carbonyls and RuO₄), all four methods put the way from the gaseous precursor to the film too far uphill, by a mean 1.6 to 1.9 eV a molecule (47% to 57% of the mean size). Their spread doesn't show this error, and how it's shared among the steps is unknown."], "members": [{"member": "CoAl(110)", "note": "CoCl2* has a moment, but r²SCAN+rVV10 would make the whole slab a magnet. So that method ran without spin, and its energy includes rev-vdW-DF2's change with spin, of -0.02 eV. CoCl* has a moment, but r²SCAN+rVV10 would make the whole slab a magnet. So that method ran without spin, and its energy includes rev-vdW-DF2's change with spin, of -0.49 eV. CoCl* had the program's warning on its electronic state: lower energy magnetic state. The top has a moment, but r²SCAN+rVV10 would make the whole slab a magnet. So that method ran without spin, and its energy includes rev-vdW-DF2's change with spin, of -0.45 eV. The top had the program's warning on its electronic state: unconfirmed state. ", "optB88-vdW": 2.05, "RPBE": 1.59}, {"member": "CoSi(100)", "note": "CoCl* has a moment, but r²SCAN+rVV10 would make the whole slab a magnet. So that method ran without spin, and its energy includes rev-vdW-DF2's change with spin, of -0.07 eV. The top has a moment, but r²SCAN+rVV10 would make the whole slab a magnet. So that method ran without spin, and its energy includes rev-vdW-DF2's change with spin, of -0.03 eV.", "rev-vdW-DF2": 1.62, "r²SCAN+rVV10": 1.75, "optB88-vdW": 1.62, "RPBE": 1.41}, {"member": "CoSi₂(110)", "r²SCAN+rVV10": 1.67, "optB88-vdW": 1.64, "RPBE": 1.25}, {"member": "CoSi₂(111)", "rev-vdW-DF2": 1.07, "r²SCAN+rVV10": 1.31, "optB88-vdW": 1.04, "RPBE": 0.91}]}]}